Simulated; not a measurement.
{"formula": "Y7Au2Te2", "space_group": "Imm2", "property": "core-level shift in X-ray photoemission", "of": {"line": "Y 3d", "reference": "yttrium, in space group 194"}, "method": {"name": "r²SCAN without spin–orbit coupling, with a core electron lifted to the Fermi level on one atom in a supercell of 33 atoms, and the valence electrons relaxed (ΔSCF). Our own script subtracts the reference crystal's result", "program": "VASP 6.6.1", "known_error": "Our only tests on magnets were ten lines of Fe, Co, Ni, NiO, Co₃Sn₂S₂, CuBi₂O₄ and VN (to which r²SCAN gives moments), of which divalent Cu's lay 1.5 eV below the measured one, and the others from 0.7 below to 0.4 above, while in ionic oxides without moments most lines were about 1 eV too high."}, "notes": ["The sites of Y are numbered as the structure lists them, and a value without a site is the mean over its atoms.", "A positive shift is a higher binding energy than the reference's. The initial-state part is from the level's depth in the ground state, and the screening part is positive where the hole is screened less well than in the reference. Satellites, vibrations and surfaces are left out.", "The level's depth is from the crystal's own cell, and the screening part from two runs of the supercell with the same settings, with the hole and without. There the hole's atom is a species of its own, and the others may have softer PAW files.", "The reference was calculated at its measured structure."], "caution": "The crystal's structure or ground state is in some doubt; see the notes after the results.", "structure": {"cell": {"a": 4.055, "b": 15.596, "c": 9.824}, "sites": [["Y", "2a", 0, 0, 0], ["Y", "4d", 0, 0.1252, 0.4123], ["Y", "4d", 0, 0.3153, 0.6193], ["Y", "4d", 0, 0.3589, 0.261], ["Au", "4d", 0, 0.2383, 0.9219], ["Te", "2a", 0, 0, 0.6624], ["Te", "2b", 0, 0.5, 0.7567]], "relaxed_in": "r²SCAN", "starting_structure": "a calculated one from the Materials Cloud three-dimensional crystals database, as copied in the data set Massive Atomic Diversity"}, "values": {"binding_energy_from_the_fermi_level_eV": 156.26, "binding_energy_shift_eV": 0.46, "initial_state_part_eV": 0.47, "screening_part_eV": -0.01, "binding_energy_from_the_fermi_level_by_site_eV": {"Y1": 156.34, "Y2": 156.28, "Y3": 156.09, "Y4": 156.37}, "binding_energy_shift_by_site_eV": {"Y1": 0.54, "Y2": 0.48, "Y3": 0.29, "Y4": 0.57}, "initial_state_part_by_site_eV": {"Y1": 0.66, "Y2": 0.58, "Y3": 0.21, "Y4": 0.51}, "screening_part_by_site_eV": {"Y1": -0.12, "Y2": -0.11, "Y3": 0.07, "Y4": 0.06}, "counted_from": "the Fermi level", "reference_counted_from": "the Fermi level"}, "ground_state": {"method": "r²SCAN", "program": "our DFT code", "energy_above_hull_meV_per_atom": 0, "magnetic_order": "ferromagnetic", "kind_of_order_is_decided_in_this_method": false}, "notes_on_the_results": {"notes": ["The spins were started in the crystal's ferromagnetic order. The reference, yttrium, is calculated with no moments allowed, so any shift includes what the moments themselves do. The hole changes its atom's valence moment from 0.1 to 0.8 μB at Y2 and from 0.1 to 0.5 μB at Y4. A real line then has satellites, and this is the energy of its best screened part.", "The remaining notes are on the crystal's structure and ground state.", "Learned potentials relaxed some other structures of this formula and put them higher, and DFT didn't calculate them, so one may still be lower.", "The magnetic order is undecided, since a rougher run with opposed spins, which are slight within the atomic spheres, ended near or below parallel spins and wasn't followed up. DFT often gives a metal weak moments that the real one lacks, so this one's may not be real."]}, "run_times": {"this_property": ["VASP, r²SCAN ground state with its core levels, 2 runs: 54 s (2 atoms, 3,888 k-points) and 7.0 min (11 atoms, 288 k-points, spin-polarised) on 16 vCPUs.", "VASP, r²SCAN ΔSCF core-level binding energy from a ground state and a core-hole run, 5 runs: from 9.4 min (36 atoms, 3×3×3 k-mesh) to 56 min (33 atoms, 32 k-points, spin-polarised) on 16 vCPUs, summing to 2.7 h.", "Together these used 45 vCPU-hours.", "Its runs, timed or not, include those on its reference."]}}